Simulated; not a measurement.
{"formula": "PbMo2O5(SeO3)2", "space_group": "P-1", "property": "refractive index and optical absorption", "method": {"name": "r²SCAN+rVV10 by independent particles, moved to HSE06's gap, without excitons, local fields, phonons or spin–orbit coupling", "program": "dft", "known_error": "In our tests on 54 crystals with direct gaps over 1.2 eV, it missed the refractive index measured below the gap by 3% on average, while Abbe numbers were about a quarter too high, and absorption near the edge was often only half the measured."}, "notes": ["Local fields would lower the index and the absorption most for light polarised perpendicular to its layers. In our tests on four layered semiconductors, that index less the one within the layers was 0.2 to 0.6 too high, so a large birefringence may be half the real one, and a small one many times too small or of the wrong sign. If p, d or f levels of Pb form a band edge, spin–orbit coupling mixes them, which can brighten a weak or forbidden transition, though not one that parity forbids, and can shrink the spread between polarisations.", "The onsets share the error of HSE06's gap. In our tests on 25 oxides of early transition metals to which it gave 2 to 4 eV, HSE06 missed the measured gap, mostly an edge of absorption, by 0.4 eV on average, and was usually too wide.", "Coordinates of k are in the reciprocal axes of the conventional cell.", "The remaining notes are on the crystal's structure and ground state.", "The gap in r²SCAN+rVV10 is typically 20 to 30% too narrow, by our tests."], "structure": {"cell": {"a": 7.771, "b": 8.207, "c": 8.835, "alpha": 83.03, "beta": 64.94, "gamma": 66.02}, "sites": [["Pb", "2i", 0.0826, 0.2223, 0.4711], ["Mo", "2i", 0.2259, 0.9652, 0.0466], ["Mo", "2i", 0.2331, 0.3721, 0.8038], ["Se", "2i", 0.2545, 0.5534, 0.1451], ["Se", "2i", 0.2686, 0.767, 0.6843], ["O", "2i", 0.0966, 0.5218, 0.0675], ["O", "2i", 0.105, 0.9036, 0.8692], ["O", "2i", 0.1181, 0.7823, 0.1911], ["O", "2i", 0.1393, 0.6276, 0.7197], ["O", "2i", 0.167, 0.4921, 0.3409], ["O", "2i", 0.1862, 0.889, 0.5458], ["O", "2i", 0.2347, 0.1685, 0.9246], ["O", "2i", 0.2704, 0.0201, 0.2031], ["O", "2i", 0.2879, 0.2798, 0.6161], ["O", "2i", 0.4522, 0.7993, 0.9225], ["O", "2i", 0.4551, 0.3883, 0.7818]], "relaxed_in": "r²SCAN+rVV10", "starting_structure": "a measured one from the Crystallography Open Database"}, "values": {"refractive_index_at_long_wavelengths": 2.15, "electronic_permittivity": 4.64, "refractive_index_at_589_nm": 2.24, "refractive_index_at_589_nm_by_polarisation": {"perpendicular to the bc plane": 2.09, "at 19° from c": 2.3, "at 12° from b": 2.32}, "birefringence_at_long_wavelengths": 0.202, "birefringence_at_589_nm": 0.231, "abbe_number": 18, "onset_of_direct_absorption_at_1_per_μm_eV": 3.46, "onset_above_band_gap_eV": 0.19, "onset_of_direct_absorption_at_10_per_μm_eV": 4.33, "direct_absorption_at_589_nm_per_μm": 0, "efficiency_of_an_ideal_solar_cell_0.5_μm_thick_by_direct_absorption_percent": 1.3}, "ground_state": {"method": "r²SCAN+rVV10", "program": "dft", "energy_above_hull_meV_per_atom": 3, "magnetic_order": "none"}, "notes_on_the_results": {"notes": ["Every transition is moved up by 0.86 eV, which makes the least direct gap 3.45 eV, as in HSE06. The band gap in HSE06 is 3.28 eV, and without phonons nothing is absorbed between the two.", "The transition across r²SCAN+rVV10's least direct gap, at a point near k = (0.27, −0.21, 0.32), is weak: its Kane energy 2|p|²/m is 0.02 eV, as a mean over polarisations. The first transition at that point whose mean Kane energy is 1 eV or more lies 1.54 eV higher.", "Some polarisation reaches 1 per μm at 3.45 eV, and at 3.66 eV all of them do, a spread of 0.21 eV. The first polarisation lies at 28° from b and the last at 4° from a, 79° apart.", "Up to 10 eV, the mean ε₂, smoothed by 0.1 eV, has peaks of 6.0 at 4.9 eV and 5.9 at 8.2 eV."]}, "run_times": {"this_property": ["HSE06 single point with band energies (32 atoms, 3×3×3 k-mesh, bands at 9 k-points): 40 s on 32 vCPUs (AMD EPYC).", "r²SCAN+rVV10 single point with independent-particle optics (32 atoms, 48 k-points, 258 bands, k·p interpolation between the k-points): 59 s on 16 vCPUs (AMD EPYC).", "r²SCAN+rVV10 single point with independent-particle optics (32 atoms, 48 k-points, 1 k-point for the optics, 71 empty bands): 41 s on 16 vCPUs (AMD EPYC).", "Together these used 48 vCPU-minutes."]}}